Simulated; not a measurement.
{"formula": "CaCr2O4", "space_group": "Pmmn", "property": "orbital make-up of the electronic states", "method": {"name": "r²SCAN+U (U = 1 eV on Cr), with Löwdin's projections of the states", "program": "our DFT code", "known_error": "In our tests on eleven compounds of Cr to Ni, VASP's U, which acts on other orbitals than our DFT code's, gave the d states 1 to 9 points more of the valence edge, in one made the lowest empty state another band's, and moved the d states' centre up by up to 0.4 eV and the anion's p down by up to 0.6 in the five where those were compared, while another choice of orbitals often changes a share by 10 to 60% of itself."}, "notes": ["Our DFT code projects the states on free atoms' orbitals, made orthogonal by Löwdin's method, and our own script averages over energy, so counts and shares are approximate.", "A shell's centre is the mean energy of the middle 80% of its filled states, over all its element's atoms, and its marks are the means around their 10% and 90% points. Its count includes its share of the bonds, so a formally empty shell has one too.", "What a shell has below the lowest energy that is counted, as in the 2s bands of N, O and F, is left out, so its count can be short.", "Energies are from the valence-band top, and states are counted down to −12 eV. A shell may have gaps between its marks, so its centre is a mean and needn't be a level. Weight in a distant band can pull a mark far out, and the centre too.", "The U lowers the filled states of the shell that it acts on and raises the empty ones, so these figures depend on its size.", "The shares of the highest filled and the lowest empty state are means over any states that are degenerate with them. Those within 0.3 eV can differ, since a flatter band nearby can outweigh that state.", "The rest of the states lies in shells that aren't named, such as most elements' outer s, or in no orbital, as between the atoms. Most metals' empty p shells aren't projected on, so their neighbours' counts and shares take in part of that weight.", "The empty d shell of Ca is projected on for the shares, and not for the counts.", "The d shell of Ca is wide enough to take in part of the neighbours' states, so its weight in the filled states can be too high.", "The remaining notes are on the crystal's structure and ground state.", "A real form can lie above another if it is made at high pressure or temperature. DFT can also misrank two forms, as r²SCAN puts rutile above anatase, and hcp Co above bcc.", "In our tests on oxides, the gap in r²SCAN with a U missed measured ones by 0.5 eV on average, and was about as often too wide as too narrow.", "r²SCAN+U can choose the wrong magnetic order, or give one to a crystal that really has none."], "structure": {"origin_choice": 2, "cell": {"a": 5.852, "b": 11.034, "c": 5.075}, "sites": [["Ca", "2a", 0.25, 0.25, 0.1488], ["Ca", "2b", 0.25, 0.75, 0.4619], ["Cr", "4c", 0, 0, 0], ["Cr", "4e", 0.25, 0.0088, 0.5101], ["O", "4e", 0.25, 0.0985, 0.8439], ["O", "4e", 0.25, 0.5881, 0.18], ["O", "8g", 0.0031, 0.6006, 0.6647]], "relaxed_in": "r²SCAN+U (U = 1 eV on Cr)", "starting_structure": "a measured one from the Crystallography Open Database"}, "values": {"filled_shells": {"Cr 3d": {"electrons_per_atom": 4.1, "centre_eV": -2.31, "lower_mark_eV": -5.3, "upper_mark_eV": -0.3}, "O 2p": {"electrons_per_atom": 5.1, "centre_eV": -3.54, "lower_mark_eV": -5.3, "upper_mark_eV": -1.5}}, "shares_within_0.3_eV_of_the_valence_band_top_percent": {"Cr 3d": 63, "O 2p": 32, "Ca 3d": 1, "the rest": 4}, "shares_within_0.3_eV_of_the_conduction_band_bottom_percent": {"Cr 3d": 71, "O 2p": 15, "Ca 3d": 4, "the rest": 9}, "shares_of_the_highest_filled_state_percent": {"Cr 3d": 60, "O 2p": 34, "Ca 3d": 1, "the rest": 5}, "shares_of_the_lowest_empty_state_percent": {"Cr 3d": 69, "O 2p": 15, "Ca 3d": 3, "the rest": 12}}, "ground_state": {"method": "r²SCAN+U", "program": "our DFT code", "energy_above_hull_meV_per_atom": 11, "magnetic_order": "antiferromagnetic"}, "notes_on_the_results": {"notes": ["The remaining notes are on the crystal's structure and ground state.", "The crystal lies 11 meV per atom above another structure of this formula, a measured one (COD 2002210) in space group Pnma."]}, "run_times": {"this_property": ["Our DFT code, r²SCAN+U single point with density of states, 2 runs (56 atoms, 45 k-points, 300-point k-mesh for the density of states, spin-polarised): 4.3 to 6.4 min each on 16 vCPUs.", "Of these, the runs added for the analysis of the shells (methods run: r²SCAN+U) used 1.7 vCPU-hours.", "Of these, the runs added for the analysis of the band edges (methods run: r²SCAN+U) used 69 vCPU-minutes.", "A calculation may also rest on runs that weren't added for it."]}}